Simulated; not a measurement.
{"formula": "ScCoNiB2", "space_group": "I-4m2", "property": "Bader charges", "method": {"name": "r²SCAN, with Bader's analysis of the density", "program": "our DFT code", "known_error": "In our tests on over 100 crystals, our DFT code's and VASP's mean charges of an element differed by 0.01 e in the median, and by about 0.3 e at most, in perchlorates, where our DFT code's match a calculation with all the electrons."}, "notes": ["A Bader charge is not an oxidation state: in a salt it's usually smaller, and in an alloy it also counts how the atoms share the space.", "Our own script averages the atoms' charges, and gives any maximum of the density on a bond between two like atoms of a non-metal or metalloid to those atoms.", "Electrons between the atoms, as in an electride, count as an atom's unless the density has a maximum there."], "values": {"mean_charges_e": {"Sc": 1.67, "Co": -0.18, "Ni": -0.27, "B": -0.61}, "mean_basin_volumes_Å3": {"Sc": 9.2, "Co": 10.9, "Ni": 11.0, "B": 9.5}}, "structure": {"cell": {"a": 3.432, "c": 8.522}, "sites": [["Sc", "2a", 0, 0, 0], ["Co", "2c", 0, 0.5, 0.25], ["Ni", "2d", 0, 0.5, 0.75], ["B", "4e", 0, 0, 0.3865]], "relaxed_in": "r²SCAN", "starting_structure": "a calculated one from the Alexandria database"}, "ground_state": {"method": "r²SCAN", "program": "our DFT code", "energy_above_hull_meV_per_atom": 0, "magnetic_order": "none"}, "run_times": {"this_property": ["Our DFT code, r²SCAN single point with Bader charges (5 atoms, 1,600 k-points): 21 s on 4 vCPUs (AMD EPYC)."]}}